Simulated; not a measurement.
{"formula": "Cs2MgZnCl6", "space_group": "R-3m", "property": "orbital make-up of the electronic states", "method": {"name": "r²SCAN+rVV10, with Löwdin's projections of the states", "program": "our DFT code", "known_error": "In our tests on 61 crystals, our DFT code and VASP agreed within 0.05 eV on a centre and 1 point on a share nine times in ten, but another choice of orbitals often changes a share by 10 to 60% of itself, and typically moves a centre by 0.1 eV, or by 0.3 for an early metal's d and 0.7 for a metal's p."}, "notes": ["Our DFT code projects the states on free atoms' orbitals, made orthogonal by Löwdin's method, and our own script averages over energy, so counts and shares are approximate.", "A shell's centre is the mean energy of the middle 80% of its filled states, over all its element's atoms, and its marks are the means around their 10% and 90% points. Its count includes its share of the bonds, so a formally empty shell has one too.", "In our tests against measurement (in arXiv:1505.05245 and arXiv:2007.11150), r²SCAN put the d states of Zn and Cd 1.6 to 3.2 eV too high.", "Energies are from the valence-band top, and states are counted down to −17 eV. A shell may have gaps between its marks, so its centre is a mean and needn't be a level. Weight in a distant band can pull a mark far out, and the centre too.", "The shares of the highest filled and the lowest empty state are means over any states that are degenerate with them. Those within 0.3 eV can differ, since a flatter band nearby can outweigh that state.", "The empty d shell of Cs isn't projected on, so the other atoms' shares take in part of that weight.", "These states are calculated without spin–orbit coupling, which would split Cs 5p.", "The remaining notes are on the crystal's structure and ground state.", "The gap of a halide in r²SCAN+rVV10 is typically 25 to 35% too narrow, by our tests."], "caution": "Some of these results are doubtful; see the notes after them.", "values": {"filled_shells": {"Cs 5p": {"electrons_per_atom": 6.0, "centre_eV": -5.74, "lower_mark_eV": -5.9, "upper_mark_eV": -5.1}, "Zn 3d": {"electrons_per_atom": 10.0, "centre_eV": -4.96, "lower_mark_eV": -5.2, "upper_mark_eV": -4.2}, "Cl 3p": {"electrons_per_atom": 5.7, "centre_eV": -1.26, "lower_mark_eV": -3.3, "upper_mark_eV": -0.3}}, "shares_within_0.3_eV_of_the_valence_band_top_percent": {"Cl 3p": 97, "Zn 3d": 2, "the rest": 1}, "shares_within_0.3_eV_of_the_conduction_band_bottom_percent": {"Cl 3p": 13, "the rest": 87}, "shares_of_the_highest_filled_state_percent": {"Cl 3p": 100}, "shares_of_the_lowest_empty_state_percent": {"Cl 3p": 10, "the rest": 90}}, "structure": {"cell": {"a": 7.144, "c": 35.299}, "sites": [["Cs", "6c", 0, 0, 0.1264], ["Cs", "6c", 0, 0, 0.2902], ["Mg", "3a", 0, 0, 0], ["Mg", "3b", 0, 0, 0.5], ["Zn", "6c", 0, 0, 0.4123], ["Cl", "18h", 0.157, 0.843, 0.4563], ["Cl", "18h", 0.1662, 0.8338, 0.6258]], "relaxed_in": "r²SCAN+rVV10", "starting_structure": "a calculated one from the Alexandria database"}, "ground_state": {"method": "r²SCAN+rVV10", "program": "our DFT code", "energy_above_hull_meV_per_atom": 15, "magnetic_order": "none"}, "notes_on_the_results": {"notes": ["The highest energy at which Cs 5p holds most of the states is −5.54 eV, and the next band begins 0.30 eV above that.", "The rest of the states lies in shells that aren't named, such as most elements' outer s, or in no orbital, as between the atoms. At the conduction-band bottom it is so large that the named shells are a poor description. Most metals' empty p shells aren't projected on, so their neighbours' counts and shares take in part of that weight."]}, "run_times": {"this_property": ["Our DFT code, r²SCAN+rVV10 single point with density of states (20 atoms, 4×4×4 k-mesh, 9×9×9 k-mesh for the density of states): 39 s on 16 vCPUs (Intel Xeon)."]}}